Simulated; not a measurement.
{"formula": "Rb3PdH5", "space_group": "P4/mbm", "property": "Seebeck coefficient against doping and temperature", "of": {"carriers": "holes"}, "method": {"name": "Boltzmann equation at a constant relaxation time, on HSE06's bands with spin–orbit coupling, as our own script fitted them to its levels and r²SCAN's", "program": "The DFT code and BoltzTraP2 26.3.1", "known_error": "In our only tests with gaps over 1 eV in r²SCAN, on three oxides and TiCoSb, whose gaps reach 2.2 eV, it fell short of all 14 measured coefficients, typically by a third."}, "notes": ["BoltzTraP2 interpolated the bands from 103 k-points that symmetry leaves distinct, and misses further points near the edges by about 2 meV.", "Each mass is that of one parabolic band with as many holes and the same conductivity or Seebeck coefficient.", "The values without an axis are for grains of all orientations side by side.", "While one sign of carrier conducts, the coefficient depends on how the relaxation time changes with energy, and not on its length. The second set of values has scattering in proportion to the density of states, which in doped crystals missed measurements by more, nearly always falling short, and sometimes had the wrong sign.", "The highest power factor is sought among the dopings of 10¹⁷ to 10²¹ per cm³ that give the coefficient the carriers' own sign, and leave the Fermi level within 0.5 eV of the gap.", "Doping only moves the Fermi level in the static crystal's bands, which is crude at 10²¹ per cm³. Phonon drag and polarons are left out, and whether the crystal can be so doped or so heated isn't calculated.", "The remaining notes are on the crystal's structure and ground state.", "The gap in r²SCAN is typically 20 to 30% too narrow, by our tests."], "values": {"net_doping_per_cm3": [1e+18, 1e+19, 1e+20, 1e+21], "seebeck_coefficient_microvolt_per_K": {"300 K": [500, 305, 132, 32], "600 K": [595, 397, 208, 74], "900 K": [654, 456, 263, 108]}, "seebeck_coefficient_with_scattering_by_density_of_states_microvolt_per_K": {"300 K": [442, 249, 90, -13], "600 K": [534, 337, 151, 3], "900 K": [586, 388, 194, 31]}, "seebeck_coefficient_by_axis_microvolt_per_K": {"a": {"300 K": [501, 306, 133, 34], "600 K": [596, 398, 209, 72], "900 K": [653, 455, 262, 102]}, "c": {"300 K": [499, 304, 130, 28], "600 K": [592, 395, 205, 78], "900 K": [655, 457, 265, 119]}}, "conductivity_over_relaxation_time_1e18_per_ohm_m_s": {"300 K": [0.025, 0.25, 2.3, 15], "600 K": [0.022, 0.22, 2.1, 15], "900 K": [0.019, 0.19, 1.8, 13]}, "conductivity_over_relaxation_time_by_axis_1e18_per_ohm_m_s": {"a": {"300 K": [0.025, 0.25, 2.4, 16], "600 K": [0.022, 0.22, 2.2, 15], "900 K": [0.019, 0.19, 1.8, 14]}, "c": {"300 K": [0.025, 0.24, 2.3, 14], "600 K": [0.021, 0.21, 2.0, 14], "900 K": [0.018, 0.18, 1.7, 13]}}, "fermi_level_below_the_valence_band_top_eV": {"300 K": [-0.09, -0.02, 0.06, 0.27], "600 K": [-0.23, -0.11, 0.03, 0.25], "900 K": [-0.4, -0.22, -0.03, 0.22]}, "conductivity_mass_in_electron_masses": {"300 K": [1.1, 1.1, 1.2, 1.8], "600 K": [1.3, 1.3, 1.3, 1.9], "900 K": [1.5, 1.5, 1.6, 2.1]}, "seebeck_mass_in_electron_masses": {"300 K": [1.1, 1.1, 1.1, 1.1], "600 K": [1.1, 1.1, 1.1, 1.3], "900 K": [1.2, 1.2, 1.2, 1.3]}, "highest_power_factor_over_relaxation_time_1e10_W_per_m_K2_s": {"300 K": 4.1, "600 K": 10, "900 K": 17}, "doping_at_that_power_factor_per_cm3": {"300 K": 1e+20, "600 K": 2e+20, "900 K": 5e+20}, "seebeck_coefficient_at_that_power_factor_microvolt_per_K": {"300 K": 130, "600 K": 152, "900 K": 150}, "gap_of_these_bands_eV": 3.79}, "structure": {"cell": {"a": 7.727, "c": 6.024}, "sites": [["Rb", "2a", 0, 0, 0], ["Rb", "4h", 0.1841, 0.6841, 0.5], ["Pd", "2d", 0, 0.5, 0], ["H", "2b", 0, 0, 0.5], ["H", "8k", 0.3922, 0.8922, 0.1911]], "relaxed_in": "r²SCAN", "starting_structure": "a measured one, of the deuterated compound, from the Crystallography Open Database"}, "ground_state": {"method": "r²SCAN", "program": "dft", "energy_above_hull_meV_per_atom": 0, "magnetic_order": "none"}, "notes_on_the_results": {"notes": ["The bands are r²SCAN's, corrected by a fit to HSE06's own levels at 48 k-points. Near the edges the fit misses a point that is left out of it by about 12 meV, on average.", "The bands have a gap of 3.79 eV, against a gap of 3.05 eV in r²SCAN with spin–orbit coupling.", "Within 0.3 eV of their top, the valence bands have maxima at Z (one valley). Valleys with a barrier of under 15 meV between them count as one."]}, "run_times": {"this_property": ["r²SCAN+SOC single point with band energies, 5 runs (18 atoms, 36 k-points): from 7 s (bands at 6 k-points) to 19 s (bands at 69 k-points) on 16 vCPUs, summing to 65 s.", "Gaussian-process model of a hybrid's correction to the bands, 4 runs: 2 s each on 4 vCPUs (AMD EPYC), summing to 8 s.", "HSE06+SOC single point with band energies, 4 runs (18 atoms, 3×3×3 k-mesh, light settings): from 36 s (bands at 12 k-points) to 63 s (bands at 9 k-points) on 32 vCPUs, summing to 3.3 min.", "BoltzTraP2, band interpolation and Boltzmann transport (18 atoms, 8 bands, 103 irreducible k-points): 5 s on 4 vCPUs (AMD EPYC).", "BoltzTraP2, band interpolation and search for valleys (18 atoms, 8 bands, 103 irreducible k-points): 2 s on 4 vCPUs (AMD EPYC).", "Together these used 2.1 vCPU-hours."]}}